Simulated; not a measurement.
{"formula": "Zr4GaSnN2", "space_group": "P-6m2", "property": "Bader charges", "method": {"name": "r²SCAN, with Bader's analysis of the density", "program": "our DFT code", "known_error": "In our tests on over 100 crystals, our DFT code's and VASP's mean charges of an element differed by 0.01 e in the median, and by about 0.3 e at most, in perchlorates, where our DFT code's match a calculation with all the electrons."}, "notes": ["Sites are numbered by element in the order of the structure's list, and are given only where an element's atoms differ by 0.05 e or more.", "A Bader charge is not an oxidation state: in a salt it's usually smaller, and in an alloy it also counts how the atoms share the space.", "Our own script averages the atoms' charges, and gives any maximum of the density on a bond between two like atoms of a non-metal or metalloid to those atoms.", "Electrons between the atoms, as in an electride, count as an atom's unless the density has a maximum there.", "The values leave out spin–orbit coupling."], "values": {"mean_charges_e": {"Zr": 1.52, "Ga": -1.15, "Sn": -1.02, "N": -1.97}, "charges_of_unlike_sites_e": {"Zr1": 1.47, "Zr2": 1.58}, "mean_basin_volumes_Å3": {"Zr": 14.4, "Ga": 23.9, "Sn": 27.1, "N": 12.6}}, "structure": {"cell": {"a": 3.284, "c": 14.301}, "sites": [["Zr", "2g", 0, 0, 0.3319], ["Zr", "2h", "1/3", "2/3", 0.1553], ["Ga", "1a", 0, 0, 0], ["Sn", "1d", "1/3", "2/3", 0.5], ["N", "2i", "2/3", "1/3", 0.2418]], "relaxed_in": "r²SCAN", "starting_structure": "a calculated one from the Open Quantum Materials Database"}, "ground_state": {"method": "r²SCAN", "program": "our DFT code", "energy_above_hull_meV_per_atom": 90, "magnetic_order": "none"}, "run_times": {"this_property": ["Our DFT code, r²SCAN single point with Bader charges (8 atoms, 900 k-points): 54 s on 4 vCPUs (Intel Xeon)."]}}